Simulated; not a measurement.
{"formula": "Ta3MnGa2C2", "space_group": "P3m1", "property": "Bader charges", "method": {"name": "r²SCAN, with Bader's analysis of the density", "program": "our DFT code", "known_error": "In our tests on over 100 crystals, our DFT code's and VASP's mean charges of an element differed by 0.01 e in the median, and by about 0.3 e at most, in perchlorates, where our DFT code's match a calculation with all the electrons."}, "notes": ["Sites are numbered by element in the order of the structure's list, and are given only where an element's atoms differ by 0.05 e or more.", "A Bader charge is not an oxidation state: in a salt it's usually smaller, and in an alloy it also counts how the atoms share the space.", "Our own script averages the atoms' charges, and gives any maximum of the density on a bond between two like atoms of a non-metal or metalloid to those atoms.", "Electrons between the atoms, as in an electride, count as an atom's unless the density has a maximum there.", "The values leave out spin–orbit coupling.", "The remaining notes are on the crystal's structure and ground state.", "r²SCAN can give a metal moments that are too large, or that the real one lacks, and can choose the wrong order."], "caution": "The crystal's structure or ground state is in some doubt; see the notes after the results.", "values": {"mean_charges_e": {"Ta": 1.35, "Mn": 0.87, "Ga": -0.58, "C": -1.88}, "charges_of_unlike_sites_e": {"Ta1": 1.39, "Ta2": 1.34, "Ta3": 1.33, "Ga1": -0.5, "Ga2": -0.66, "C1": -2.0, "C2": -1.77}, "mean_basin_volumes_Å3": {"Ta": 13.6, "Mn": 10.5, "Ga": 18.2, "C": 10.9}}, "structure": {"cell": {"a": 3.097, "c": 13.183}, "sites": [["Ta", "1a", 0, 0, 0], ["Ta", "1a", 0, 0, 0.3293], ["Ta", "1b", "1/3", "2/3", 0.5167], ["Mn", "1b", "1/3", "2/3", 0.8294], ["Ga", "1a", 0, 0, 0.6805], ["Ga", "1b", "1/3", "2/3", 0.1651], ["C", "1c", "2/3", "1/3", 0.423], ["C", "1c", "2/3", "1/3", 0.9107]], "relaxed_in": "r²SCAN", "starting_structure": "a calculated one from the Open Quantum Materials Database"}, "ground_state": {"method": "r²SCAN", "program": "our DFT code", "energy_above_hull_meV_per_atom": 90, "magnetic_order": "ferromagnetic", "kind_of_order_is_decided_in_this_method": false}, "notes_on_the_results": {"notes": ["The remaining notes are on the crystal's structure and ground state.", "The magnetic order is undecided, since the lowest states are too close to rank with confidence."]}, "run_times": {"this_property": ["Our DFT code, r²SCAN single point with Bader charges (8 atoms, 972 k-points, spin-polarised): 34 s on 16 vCPUs (Intel Xeon)."]}}